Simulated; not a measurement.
{"formula": "La2CuTiS5", "space_group": "Cmc2_1", "property": "band gap and magnetic moments under pressure", "method": {"name": "r²SCAN, from cells of slightly less and more volume with the shape and atoms relaxed, at 0 K", "program": "dft", "known_error": "In our tests of r²SCAN on nine mostly stiff crystals without moments, the gap's dE/d ln V was on average 1.0 eV from the measured one and its dE/dP 7 meV per GPa, though a soft crystal's error per GPa can be many times that, and those tests say nothing of a magnet's slopes."}, "notes": ["The remaining notes are on the crystal's structure and ground state.", "r²SCAN can choose the wrong magnetic order, or give one to a crystal that really has none."], "caution": "Some of these results are doubtful; see the notes after them.", "structure": {"cell": {"a": 3.908, "b": 16.566, "c": 11.48}, "sites": [["La", "4a", 0, 0.1168, 0], ["La", "4a", 0, 0.128, 0.3845], ["Cu", "4a", 0, 0.434, 0.2494], ["Ti", "4a", 0, 0.1914, 0.6823], ["S", "4a", 0, 0.0513, 0.6478], ["S", "4a", 0, 0.2922, 0.036], ["S", "4a", 0, 0.3055, 0.3294], ["S", "4a", 0, 0.3474, 0.6887], ["S", "4a", 0, 0.4983, 0.9208]], "relaxed_in": "r²SCAN", "starting_structure": "a calculated one from the Alexandria database"}, "values": {"gap_slope_with_pressure_meV_per_GPa": -5.2, "gap_slope_with_log_volume_eV": 0.41, "least_direct_gap_slope_with_log_volume_eV": 0.43, "log_moment_slope_with_log_volume": 0.68, "hydrostatic_bulk_modulus_GPa": 79.0}, "ground_state": {"method": "r²SCAN", "program": "dft", "energy_above_hull_meV_per_atom": 14, "band_gap_eV": 0.76, "magnetic_order": "antiferromagnetic"}, "notes_on_the_results": {"notes": ["With 2% less and more volume (steps of 0.02 in ln V), and the shape and atoms relaxed, in the same magnetic order, the pressure changes by +1.65 and −1.51 GPa, which is a bulk modulus of 79.0 GPa. Each 1% of volume changes a by 0.23%, b by 0.43% and c by 0.34%.", "The r²SCAN gap changes by −9 meV when squeezed and by +7 meV when stretched, so dE/d ln V is 0.41 eV and dE/dP is −5.2 meV per GPa.", "The least direct gap changes by −10 meV when squeezed and by +7 meV when stretched, so its dE/d ln V is 0.43 eV and its dE/dP is −5.5 meV per GPa.", "The integral of the spin density's size, which is 0.12 μB per atom, changes by −1.41% when squeezed and by +1.32% when stretched, so d ln m/d ln V is 0.68.", "A slope of under 1 eV in the volume is within the method's error, so even its sign is unsure.", "The remaining notes are on the crystal's structure and ground state.", "Without a U, the gap in r²SCAN of a compound with moments on an open d shell can be several times too narrow."]}, "run_times": {"this_property": ["r²SCAN relaxation in a fixed cell, 7 runs (36 atoms, 60 k-points, spin-polarised): from 1.9 min (2 steps) to 5.0 min (6 steps) on 16 vCPUs (AMD EPYC), summing to 24 min.", "r²SCAN single point with band energies, 3 runs (36 atoms, 60 k-points, bands at 58 k-points, spin-polarised): 2.2 to 2.4 min each on 16 vCPUs (AMD EPYC), summing to 6.9 min.", "Together these used 8.1 vCPU-hours."]}}